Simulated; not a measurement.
{"property": "adsorption energy", "adsorbate": "SiMe3Cl", "adsorbate_name": "chlorotrimethylsilane", "adsorbate_formula": "C3H9ClSi", "surface": "bare rutile GeO₂(110)", "series": ["Adsorption of SiMe3Cl on the bare (110) faces of rutile oxides, changing the metal"], "definition": "The energy of the slab with one adsorbate, less those of the relaxed clean slab and the free adsorbate, so that a negative one means binding. It has no zero-point, thermal or spin–orbit term.", "method": "Plane-wave PAW DFT, with a dipole correction and Gaussian smearing of 0.01 eV, extrapolated to none. r²SCAN+rVV10 relaxed the slabs at a cutoff of 570 eV with the Γ point. rev-vdW-DF2, RPBE-D3, HSE06-D3 and ωB97M-V are self-consistent single points on those structures, at 510 eV (570 for ωB97M-V). D3 is the dftd3 library's, with zero damping for RPBE and Becke–Johnson damping for HSE06. The free adsorbate is in a box, at Γ, relaxed from a conformer that the learned potential OrbMol chose. The DFT code's cutoffs are the middle of a smooth edge, and its single points have its search for lower electronic states. The slab's runs have no spin, and that with the adsorbate was tested for a magnetic state.", "slab": "The slab was cut from the bulk crystal, with 4 trilayers, of which the lowest 2 are held. Its back is bare and relaxed. Its cell has 96 O and 48 Ge, and one adsorbate on one side, which is 0.93 per nm².", "search": "The learned potential PET-MAD with D3 and another learned potential proposed poses from 240 starts and 48 further moves. DFT took a few steps in 12 trials, and went on to relax 4. The search was for the whole molecule, and didn't look for its reactions, whose products may lie much lower. Starts were put in contact, so a barrier may lie between the gas and a structure here.", "known_errors": "Against 25 measured energies of small molecules on bare MgO, TiO₂ and ZnO, r²SCAN+rVV10 passed our check. It missed them by 0.12 eV on average (20% of their mean), always binding too strongly, and changes between like cases by 0.08 eV (23%). The other methods' errors in the energies were 9% in rev-vdW-DF2, 17% in RPBE-D3, 24% in HSE06-D3 and 19% in ωB97M-V. None of those adsorbates had Cl or Si, so this case counts as unchecked. In 76 adsorptions of molecules on silicon and, less often, its oxide and nitride, mostly weak ones, the mean differences from our values corrected to CCSD(T) were 8% (0.05 eV) for r²SCAN+rVV10, 10% for rev-vdW-DF2, 12% for ωB97M-V, 15% for RPBE-D3 and 17% for HSE06-D3. In 70 random cases, two searches that were at least as thorough as this one differed by over 0.05 eV in five (by up to 1.2 eV, or about 50%), and in a sixth only one of them found a minimum with the molecule whole. So a lower structure is missed in a few per cent or more. In 25 cases, 1.3 to 2 times the area moved the energy by 0.02 eV on average (1%), and 0.19 at most. In 27 cases on nine crystalline faces, a slab half as thick again moved it by 0.01 eV on average (1%) and 0.08 at most, but on rutile TiO₂(110) the thickness moved it by up to 0.3 eV (12%).", "notes": ["Binding on this face changes with the number of layers. On the bare slab, split water is bound about 0.1 eV (7%) more weakly than with five or six."], "adsorption_energy_eV": {"r²SCAN+rVV10": -1.0, "rev-vdW-DF2": -0.83, "RPBE-D3": -0.74, "HSE06-D3": -1.06, "ωB97M-V": -1.08}, "agreement": "The 5 functionals agree on the sign. They span 0.34 eV, or 34% of r²SCAN+rVV10's value.", "lower_product_from_another_start": {"about": "So in r²SCAN+rVV10 the whole adsorbate is at best metastable. The barrier to this wasn't calculated and may be high, and other products may lie lower.", "binding": "It is split into C3H9Si (bonded to the surface's O) and Cl (bonded to the surface's Ge). Within the adsorbate 1 Si–Cl bond opened.", "energy_from_the_same_zero_eV": {"r²SCAN+rVV10": -1.94, "rev-vdW-DF2": -1.64, "RPBE-D3": -1.47, "HSE06-D3": -2.03, "ωB97M-V": -2.1}}, "log10_of_the_desorption_rate_per_s": {"about": "Only an estimate, which takes the binding energy for the barrier. Its prefactor of 1e16 per second is assumed, and could be off by two or three powers of ten. Each 0.1 eV of error in the energy is about another, and r²SCAN+rVV10 mostly binds too strongly, so the true rate is probably higher, and may lie outside the range. A reaction may come first.", "150 °C": {"r²SCAN+rVV10": 4, "range_over_the_functionals": [3, 7]}, "300 °C": {"r²SCAN+rVV10": 7, "range_over_the_functionals": [7, 9]}}, "in_r²SCAN+rVV10": {"geometry": {"about": "A bond here is a distance within 0.4 Å of the sum of two covalent radii, or 0.3 Å with H, and a partial one within about 0.7 Å.", "binding": "Its Cl is near enough to the surface's Ge for a long or partial bond.", "bonds_to_the_surface": {"adsorbate Cl (which had bonds to 1 Si) to surface Ge (which had bonds to 5 O)": {"ang": [2.65], "bond_index_ICOBI": [0.28]}}, "height_of_its_lowest_Cl_over_the_outermost_O_ang": 1.28, "its_most_changed_bonds_free_and_adsorbed_ang": {"Si–Cl": [[2.081, 2.142]], "Si–C": [[1.859, 1.846], [1.859, 1.852], [1.859, 1.853]]}, "largest_move_in_the_slab_but_for_H_ang": {"Ge": 0.1}, "shortest_distance_to_its_periodic_images_ang": 6.53}, "parts_of_the_energy_eV": {"straining_the_slab": 0.17, "straining_the_adsorbate": 0.08, "joining_the_two_in_those_shapes": -1.25}, "rVV10's_term_within_the_whole_eV": -0.46, "bader_charges_e": {"net_on_the_adsorbate's_atoms": 0.13, "at_its_closest_bonds_before_and_after": {"adsorbate Cl (which had bonds to 1 Si)": [-0.81, -0.73], "surface Ge (which had bonds to 5 O)": [2.53, 2.52]}}, "dipole_of_the_free_adsorbate_debye": 2.26, "shift_of_the_vacuum_level_on_adsorption_eV": -1.31, "structure": {"about": "In Å, from the slab's nearest atom, with z along the outward normal.", "cell_ang": [[10.619, 0.0, 0.0], [3.333, 10.083, 0.0], [0.0, 0.0, 33.0]], "adsorbate": ["Si -2.83 1.33 2.62", "C -3.77 2.17 3.98", "H -3.08 2.52 4.75", "H -4.31 3.03 3.59", "H -4.49 1.49 4.44", "C -1.75 2.51 1.68", "H -1.07 3.02 2.37", "H -1.12 1.93 1.00", "H -2.34 3.28 1.18", "C -1.96 -0.22 3.12", "H -1.57 -0.73 2.24", "H -1.13 0.02 3.79", "H -2.64 -0.90 3.64", "Cl -4.39 0.73 1.28"], "nearest_atoms_of_the_slab": ["O 0.00 0.00 0.00", "O -3.63 5.03 0.00", "O 0.03 2.42 -1.19", "O -2.32 -1.67 0.00", "Ge -1.81 2.52 -1.46", "Ge -4.14 0.83 -1.36", "O -2.28 0.74 -1.19", "O -1.32 4.30 -1.17", "O -3.64 2.63 -1.19", "O -6.01 0.92 -1.21", "O -4.64 -0.97 -1.21", "Ge 1.17 0.83 -1.08", "O -5.96 3.35 0.00", "Ge -1.16 -0.84 -1.09", "Ge -2.47 5.88 -1.07", "Ge -4.80 4.19 -1.08", "O 2.33 1.68 0.00", "Ge 0.51 4.20 -1.47", "O -1.31 6.71 0.01", "Ge -6.47 -0.85 -1.48"]}}, "orbital_levels_from_the_vacuum_eV": {"about": "A thin slab's edges differ from a thick crystal's, and may be those of either face. An empty level within 1.2 eV of the vacuum is left out.", "r²SCAN+rVV10": {"clean_slab_over_the_whole_zone": {"highest_filled": -8.26, "lowest_empty": -5.97}, "free_adsorbate": {"highest_filled": -7.3}, "with_the_adsorbate_on_the_mesh": {"highest_filled": -6.98, "lowest_empty": -4.64, "shares_of_those_on_the_adsorbate": [0.0, 0.01]}}, "HSE06": {"clean_slab_over_the_whole_zone": {"highest_filled": -9.12, "lowest_empty": -5.63}, "free_adsorbate": {"highest_filled": -7.95}, "with_the_adsorbate_on_the_mesh": {"highest_filled": -7.87, "lowest_empty": -4.31, "shares_of_those_on_the_adsorbate": [0.06, 0.01]}}}, "runs_below": "They are those on the slab with its adsorbate, and any that ran out of memory. The references' had like inputs, and are left out with their warnings. The first steps were stopped after six on purpose, which the DFT code can call a failure.", "run_times": ["relaxations with a learned potential, and not DFT (158 atoms): 21 s on one shared H100.", "search for poses with the learned potential PET-MAD-S 1.6.0 and D3 (158 atoms): 1,804 s on 16 vCPUs (AMD EPYC).", "r²SCAN+rVV10 first steps from several poses in the DFT code, 4 runs (158 atoms): 174 to 509 s each on 8 vCPUs (AMD EPYC, Intel Xeon).", "r²SCAN+rVV10 relaxation, 4 runs (158 atoms): 151 to 492 s each on 8 vCPUs (Intel Xeon).", "r²SCAN+rVV10 single point, 2 runs (158 atoms): 183 to 415 s each on 8 vCPUs (AMD EPYC, Intel Xeon).", "rev-vdW-DF2 and RPBE single points, 2 runs (158 atoms): 50 to 129 s each on 8 vCPUs (AMD EPYC, Intel Xeon).", "HSE06 single point, 2 runs (158 atoms): 522 to 550 s each on 8 vCPUs (AMD EPYC, Intel Xeon).", "run in the DFT code that needed more memory, 2 runs: 605 to 1,321 s each on 8 vCPUs (AMD EPYC, Intel Xeon).", "ωB97M-V single point, 2 runs (158 atoms): 1,067 to 1,220 s each on 16 vCPUs (AMD EPYC, Intel Xeon)."]}